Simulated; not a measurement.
{"formula": "TbAsO4", "space_group": "I4_1/amd", "property": "Seebeck coefficient against doping and temperature", "of": {"carriers": "holes"}, "method": {"name": "Boltzmann equation at a constant relaxation time, on r²SCAN's bands with spin–orbit coupling", "program": "VASP 6.6.1 and BoltzTraP2 26.3.1", "known_error": "In our only tests with gaps over 1 eV in r²SCAN, on three oxides and TiCoSb, whose gaps reach 2.2 eV, it fell short of all 14 measured coefficients, typically by a third."}, "notes": ["The bands are VASP's, with its own PAW files, since our DFT code can't give spin–orbit coupling with the PAW files that we made to hold 4f in the core. So their gap without the coupling can differ from the ground state's.", "BoltzTraP2 interpolated the bands from 120 k-points that symmetry leaves distinct, and misses further points near the edges by about 1 meV.", "Each mass is that of one parabolic band with as many holes and the same conductivity or Seebeck coefficient.", "The values without an axis are for grains of all orientations side by side.", "While one sign of carrier conducts, the coefficient depends on how the relaxation time changes with energy, and not on its length. The second set of values has scattering in proportion to the density of states, which in doped crystals missed measurements by more, nearly always falling short, and sometimes had the wrong sign.", "Doping only moves the Fermi level in the static crystal's bands, which is crude at 10²¹ per cm³. Phonon drag and polarons are left out, and whether the crystal can be so doped or so heated isn't calculated.", "The remaining notes are on the crystal's structure and ground state.", "Tb is calculated as trivalent, with its 4f electrons held in the core, so their moment and levels are left out. Its PAW file is pslibrary's, regenerated with an added f projector that was set by agreement with VASP.", "Tb's filled 4f level can really lie above the anions' bands, and narrow the gap greatly.", "The gap in r²SCAN is usually too narrow, unless a real 4f level lies inside it."], "caution": "Some of these results are doubtful; see the notes after them.", "structure": {"origin_choice": 2, "cell": {"a": 7.093, "c": 6.308}, "sites": [["Tb", "4a", 0, 0.75, 0.125], ["As", "4b", 0, 0.25, 0.375], ["O", "16h", 0, 0.069, 0.2015]], "relaxed_in": "r²SCAN", "starting_structure": "a measured one from the Crystallography Open Database"}, "values": {"net_doping_per_cm3": [1e+18, 1e+19, 1e+20, 1e+21], "seebeck_coefficient_microvolt_per_K": {"300 K": [756, 558, 363, 182], "600 K": [842, 644, 446, 250], "900 K": [876, 678, 480, 282]}, "seebeck_coefficient_with_scattering_by_density_of_states_microvolt_per_K": {"300 K": [668, 470, 277, 126], "600 K": [785, 586, 390, 204], "900 K": [837, 639, 441, 247]}, "seebeck_coefficient_by_axis_microvolt_per_K": {"a": {"300 K": [745, 547, 352, 171], "600 K": [829, 631, 433, 238], "900 K": [866, 668, 470, 272]}, "c": {"300 K": [807, 609, 412, 222], "600 K": [879, 680, 482, 282], "900 K": [900, 702, 503, 303]}}, "conductivity_over_relaxation_time_1e18_per_ohm_m_s": {"300 K": [0.0089, 0.089, 0.89, 9.0], "600 K": [0.0085, 0.085, 0.85, 8.5], "900 K": [0.0077, 0.077, 0.77, 7.6]}, "conductivity_over_relaxation_time_by_axis_1e18_per_ohm_m_s": {"a": {"300 K": [0.011, 0.11, 1.1, 11], "600 K": [0.0095, 0.095, 0.95, 9.2], "900 K": [0.0082, 0.082, 0.81, 7.9]}, "c": {"300 K": [0.0047, 0.047, 0.49, 5.7], "600 K": [0.0065, 0.065, 0.66, 6.9], "900 K": [0.0068, 0.068, 0.68, 6.9]}}, "fermi_level_below_the_valence_band_top_eV": {"300 K": [-0.15, -0.09, -0.03, 0.04], "600 K": [-0.37, -0.25, -0.13, 0.0], "900 K": [-0.61, -0.43, -0.25, -0.07]}, "conductivity_mass_in_electron_masses": {"300 K": [3.2, 3.2, 3.2, 3.1], "600 K": [3.3, 3.3, 3.3, 3.3], "900 K": [3.6, 3.6, 3.7, 3.7]}, "seebeck_mass_in_electron_masses": {"300 K": [7.7, 7.7, 7.8, 8.2], "600 K": [7.4, 7.4, 7.4, 7.3], "900 K": [6.5, 6.5, 6.4, 6.3]}, "highest_power_factor_over_relaxation_time_1e10_W_per_m_K2_s": {"300 K": 30, "600 K": 53, "900 K": 60}, "doping_at_that_power_factor_per_cm3": {"300 K": 1e+21, "600 K": 1e+21, "900 K": 1e+21}, "seebeck_coefficient_at_that_power_factor_microvolt_per_K": {"300 K": 182, "600 K": 250, "900 K": 282}, "gap_of_these_bands_eV": 4.76}, "ground_state": {"method": "r²SCAN", "program": "our DFT code", "energy_above_hull_meV_per_atom": 0, "magnetic_order_without_4f_moments": "none"}, "notes_on_the_results": {"notes": ["The bands have a gap of 4.76 eV, against a gap of 4.77 eV without spin–orbit coupling. The 4f electrons of Tb are held in the core. That leaves out their moments, which would scatter the carriers, and their levels, which may lie in the gap and trap them.", "Within 0.3 eV of their top, the valence bands have maxima at Γ (one valley) and at a point near k = (0, 0, 0.43) (2 valleys, 0.11 eV lower). Here k is in the reciprocal axes of the conventional cell. Valleys with a barrier of under 15 meV between them count as one.", "The highest power factor is sought among the dopings of 10¹⁷ to 10²¹ per cm³ that give the coefficient the carriers' own sign, and leave the Fermi level within 0.5 eV of the gap. At 300, 600 and 900 K it is still rising at one of those limits.", "The remaining notes are on the crystal's structure and ground state.", "Learned potentials relaxed some other structures of this formula and put them higher, and DFT didn't calculate them, so one may still be lower."]}, "run_times": {"this_property": ["VASP, r²SCAN single point, 2 runs (12 atoms): 31 s (3×3×3 k-mesh, light settings) and 79 s (5×5×5 k-mesh) on 4 vCPUs (AMD EPYC).", "VASP, r²SCAN single point with band energies (12 atoms, 4×4×4 k-mesh, bands at 79 k-points): 4.5 min on 4 vCPUs (AMD EPYC).", "VASP, r²SCAN+SOC single point with band energies, 3 runs (12 atoms, 4×4×4 k-mesh): from 5.5 min (bands at 16 k-points) to 16 min (bands at 96 k-points) on 16 vCPUs, summing to 35 min.", "BoltzTraP2, band interpolation and Boltzmann transport (12 atoms, 12 bands, 120 irreducible k-points): 4 s on 4 vCPUs (AMD EPYC).", "BoltzTraP2, band interpolation and search for valleys (12 atoms, 12 bands, 120 irreducible k-points): 1 s on 4 vCPUs (AMD EPYC).", "Together these used 9.7 vCPU-hours."]}}